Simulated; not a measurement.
{"formula": "BaSrMg2", "space_group": "P4/mmm", "property": "electric field gradients and quadrupole couplings", "method": {"name": "r²SCAN", "program": "dft", "known_error": "In our tests on 74 crystals, 83 quadrupole couplings of various elements lay typically 10% from the measured ones, and within 25% four times in five, though small ones can be far off."}, "notes": ["The gradients are for atoms at rest. Vzz is the tensor's principal value of largest size. A coupling is the size of eQVzz/h, for the isotope's tabulated quadrupole moment Q (Stone, IAEA, INDC(NDS)-0833, 2021)."], "caution": "Some of these results are doubtful; see the notes after them.", "values": {"sites": {"Ba": {"Vzz_1e21_V_per_m2": -1.76, "asymmetry": 0.0, "isotope": "137Ba", "quadrupole_coupling_size_MHz": 10.0, "highest_NQR_line_MHz": 5.02}, "Sr": {"Vzz_1e21_V_per_m2": 1.08, "asymmetry": 0.0, "isotope": "87Sr", "quadrupole_coupling_size_MHz": 7.98, "highest_NQR_line_MHz": 1.33}, "Mg": {"Vzz_1e21_V_per_m2": -0.03}}}, "structure": {"cell": {"a": 4.292, "c": 8.548}, "sites": [["Ba", "1a", 0, 0, 0], ["Sr", "1b", 0, 0, 0.5], ["Mg", "2h", 0.5, 0.5, 0.268]], "relaxed_in": "r²SCAN", "starting_structure": "a calculated one from the Alexandria database"}, "ground_state": {"method": "r²SCAN", "program": "dft", "energy_above_hull_meV_per_atom": 39, "magnetic_order": "none"}, "notes_on_the_results": {"notes": ["At Ba and Sr, a coarser mesh of k-points may change the gradient by up to a quarter, or by 0.04 × 10²¹ V/m² where it is small.", "At Mg the asymmetry comes out as 0.00, with Vzz along c (towards a neighbouring Mg), and 25Mg's coupling and highest NQR line as 0.137 and 0.041 MHz. Only Vzz is given as a value, and it shows only that the gradient is near zero, since in a metal so small a one may be mostly the k-mesh's noise."]}, "run_times": {"this_property": ["r²SCAN single point with electric field gradients (4 atoms, 6,084 k-points): 16 s on 16 vCPUs (Intel Xeon).", "r²SCAN single point with electric field gradients (4 atoms, 2,560 k-points): 26 s on 4 vCPUs (Intel Xeon).", "Together these used 6.0 vCPU-minutes."]}}